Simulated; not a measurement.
{"formula": "AgZn2AlTe4", "space_group": "I-42m", "property": "lattice thermal conductivity", "of": {"temperature_K": 300}, "method": {"name": "the phonons' Boltzmann equation with three-phonon, four-phonon and isotope scattering, and wave-like tunnelling between branches, on forces from r²SCAN+rVV10", "program": "The DFT code, phono3py 4.13 and FourPhonon 1.3, with our own scripts for the force constants", "known_error": "In our test of r²SCAN near 300 K on 44 crystals that are bonded in three dimensions, it lay typically 13% above single crystals' measured values and 50% above polycrystals', and one in ten was off by a factor of 2."}, "notes": ["The crystal is taken as perfectly ordered, and any mixing of its elements on one kind of site, as in a solid solution, would usually lower the conductivity, and greatly if their masses differ widely.", "The conductivity is a mean over directions, for the perfect lattice as it is at 0 K, whether or not that survives to this temperature.", "The force constants were fitted to the forces in 140 randomly displaced supercells, with Born charges found by perturbation theory with r²SCAN.", "The strongest bonds set the cubic forces' share, which says little of a loosely held atom.", "The carriers' medians are weighted by the heat that each mode carries, and that of the free path needn't be the product of the other two. These medians follow whichever modes still carry the heat, so more scattering can raise them.", "Branches are counted from the lowest at each wavevector.", "The phonons' mesh has 1,210 wavevectors, and a listed mode's share of the heat is that of all its equivalent wavevectors together. The modes nearest Γ also stand for the longer waves that the mesh misses, so their shares, and those of the lowest frequencies, depend on the mesh. The four-phonon rates are sampled at random, so the lifetime and share of a mode that is scattered mostly that way can be far off.", "Tunnelling between branches is in the conductivity, and is left out of the shares of the heat and of the medians.", "The grains' walls are taken to scatter every phonon. The values by axis within one grain have the bulk crystal's tunnelling.", "Wavevectors q are in the reciprocal axes of the conventional cell.", "The values leave out spin–orbit coupling.", "The remaining notes are on the crystal's structure and ground state.", "r²SCAN+rVV10 puts Cu's and Ag's filled d levels too high, so such a compound's gap is typically 0.6 to 1.1 eV too narrow, and can close.", "With spin–orbit coupling a gap in r²SCAN+rVV10 is usually too narrow, so it needn't be nearer the real one than the gap without."], "caution": "Some of these results are doubtful; see the notes after them.", "values": {"conductivity_W_per_m_K": 4.5, "conductivity_by_axis_W_per_m_K": {"a": 4.7, "b": 4.7, "c": 4.0}, "isotopically_pure_conductivity_W_per_m_K": 4.5, "conductivity_in_100_nm_grains_W_per_m_K": 2.1, "conductivity_by_axis_within_one_100_nm_grain_W_per_m_K": {"a": 2.3, "b": 2.3, "c": 1.9}, "frequency_below_which_heat_is_carried_in_100_nm_grains_cm-1": {"50%": 40, "90%": 95}, "percent_of_heat_by_the_lowest_three_branches_in_100_nm_grains": 52, "lattice_thermal_diffusivity_mm2_per_s": 3.3, "isochoric_heat_capacity_MJ_per_m3_K": 1.36, "heat_carriers": {"median_free_path_nm": 150, "median_speed_km_per_s": 1.8, "median_lifetime_ps": 70, "percent_of_heat_capacity_that_carries_half_the_heat": 0.53}, "frequency_below_which_heat_is_carried_cm-1": {"50%": 26, "90%": 72}, "percent_of_heat_by_frequency_cm-1": {"0 to 20": 35, "20 to 30": 27, "30 to 40": 12, "40 to 50": 6, "50 to 60": 5, "60 to 70": 4, "70 to 80": 2, "80 to 90": 3, "90 to 100": 2, "over 100": 4}, "percent_of_heat_by_branch": {"1": 31, "2": 25, "3": 20, "4": 3, "5": 5, "6": 3, "7 to 24": 14}, "modes_that_carry_the_most_heat": [{"branch": 3, "at": "q = (1/11, 0, 0)", "equivalent_wavevectors": 4, "frequency_cm-1": 17, "speed_km_per_s": 3.5, "lifetime_ps": 180, "percent_of_heat": 5.2}, {"branch": 1, "at": "q = (1/11, 0, 0)", "equivalent_wavevectors": 4, "frequency_cm-1": 11, "speed_km_per_s": 2.1, "lifetime_ps": 400, "percent_of_heat": 4.4}, {"branch": 3, "at": "q = (1/11, 0, 1/5)", "equivalent_wavevectors": 8, "frequency_cm-1": 28, "speed_km_per_s": 3.5, "lifetime_ps": 70, "percent_of_heat": 3.8}, {"branch": 2, "at": "q = (1/11, 0, 0)", "equivalent_wavevectors": 4, "frequency_cm-1": 11, "speed_km_per_s": 2.1, "lifetime_ps": 360, "percent_of_heat": 3.8}, {"branch": 1, "at": "q = (1/11, 0, 1/5)", "equivalent_wavevectors": 8, "frequency_cm-1": 11, "speed_km_per_s": 1.5, "lifetime_ps": 340, "percent_of_heat": 3.3}, {"branch": 3, "at": "q = (0, 0, 1/5)", "equivalent_wavevectors": 2, "frequency_cm-1": 19, "speed_km_per_s": 3.4, "lifetime_ps": 200, "percent_of_heat": 3.3}, {"branch": 3, "at": "q = (1/11, 1/11, 0)", "equivalent_wavevectors": 4, "frequency_cm-1": 26, "speed_km_per_s": 3.6, "lifetime_ps": 100, "percent_of_heat": 2.7}, {"branch": 2, "at": "q = (1/11, 0, 1/5)", "equivalent_wavevectors": 8, "frequency_cm-1": 17, "speed_km_per_s": 2.2, "lifetime_ps": 110, "percent_of_heat": 2.3}], "heat_capacity_weighted_anharmonic_linewidth_percent_of_frequency": 1.4, "cubic_forces_at_classical_thermal_displacements_percent_of_harmonic": 22, "four_phonon_percent_of_heat_carrying_phonons_scattering": 22, "tunnelling_percent_of_conductivity": 2}, "structure": {"cell": {"a": 6.202, "c": 12.129}, "sites": [["Ag", "2a", 0, 0, 0], ["Zn", "4d", 0, 0.5, 0.25], ["Al", "2b", 0, 0, 0.5], ["Te", "8i", 0.2406, 0.2406, 0.3719]], "relaxed_in": "r²SCAN+rVV10", "starting_structure": "a calculated one, made by putting other elements into a structure from the Materials Project or the Crystallography Open Database and relaxing it with the learned potential PET-OMat"}, "ground_state": {"method": "r²SCAN+rVV10", "program": "dft", "energy_above_hull_meV_per_atom": 5, "magnetic_order": "none"}, "notes_on_the_results": {"notes": ["The conductivity would be 32% higher without four-phonon scattering, and 1% lower in the relaxation-time approximation.", "Our own correction for the longest sound waves, which phono3py's mesh samples poorly, gives 15% of the conductivity.", "Tunnelling isn't calculated again for the mean values without four-phonon scattering, with one isotope of each element and in grains, but is held at 0.09 W/(m K).", "By the fitted force constants, the lowest optical mode at Γ is 41 cm⁻¹, moving the atoms mostly perpendicular to c, with 46% of its kinetic energy on Te, 35% on Ag and 19% on Zn; and the lowest mode of the waves that double the cell, at q = (1/2, 1/2, 0), is 34 cm⁻¹, moving the atoms mostly perpendicular to c, with 50% of its kinetic energy on Te and 46% on Ag. Under 40 cm⁻¹ the fit can be off by tens of cm⁻¹, and can hide a weak instability.", "A separate calculation of its harmonic spectrum, by frozen waves, found no imaginary mode at its own wavevectors."]}, "run_times": {"this_property": ["Drawing of randomly displaced supercells: 2 s on 4 vCPUs (AMD EPYC).", "r²SCAN+rVV10 single point, 128 runs: from 7 s (24 atoms, 12 k-points) to 33 s (40 atoms, 12 k-points) on 16 vCPUs, summing to 29 min.", "r²SCAN+rVV10 single point, 16 runs (24 atoms, 9 k-points): 17 to 39 s each on 4 vCPUs (AMD EPYC), summing to 5.8 min.", "r²SCAN DFPT permittivity and Born charges with their ground state (8 atoms, 75 k-points, 7×7×7 k-mesh for the density and further k-points of its own for the field's response): 39 s on 16 vCPUs (AMD EPYC).", "phono3py and FourPhonon, phonon Boltzmann transport with three-phonon scattering and randomly sampled four-phonon processes, after a fit of force constants to given forces (8 atoms, 1,210 three-phonon q-points): 2.5 min on 16 vCPUs (Intel Xeon).", "Together these used 8.9 vCPU-hours."]}}